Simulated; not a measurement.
{"material": "amorphous SiO₂/largely crystalline HfO₂ with an oxide layer of 75% Mo and 25% Ba", "family": "dipole layers between amorphous silica and largely crystalline hafnia", "design": {"dopant": "Mo", "codopant": "Ba", "share": 25}, "added_cations_1e14_per_cm2": {"Ba": 1.81, "Mo": 5.44}, "method": "Learned potentials made this structure. NEP89 quenched the two films, and PET-MAD relaxed them, and then, with every mass set to 25 u, melted the middle of the stack at 5000 K, held it at 3200 K for 4.5 ps, cooled it to 1400 K in 9 ps and then to 100 K, and relaxed it. r²SCAN at 500 eV (PAW, Γ point, dipole correction) then relaxed it for up to 12 steps, towards 0.12 eV/Å. Atoms tagged 0 stayed where the potentials put them, and those tagged 2 moved as one body. The undoped stacks' and crystalline oxides' values were calculated beforehand in the DFT code, with the same PAW files. A threshold shift is the vacuum step of a blank, which is the same stack with a layer of HfO₂, less this stack's.", "check_against_measurements": "This method missed its check: for six elements, differences between mean shifts were 0.32 V off, where 0.25 was allowed and predicting no change gives 0.44. That supports a large change's direction, and not its size. The other quantities are unchecked. No measured shift was compared for Ba. No measured shift was compared for Mo.", "limits": "There is no silicon channel, gate metal or fixed charge, and the layer was put at the interface by hand. The potentials have no explicit long-range electrostatics. PET-MAD's energies favour large dipoles more than r²SCAN's do, so it probably exaggerates differences between layers. The slab's free faces can set its gap. The melt's height is fixed by an assumed volume for each oxide, which the added thickness mostly repeats.", "note": "This is one small glass. Its step scatters from glass to glass by 0.6 to 1.2 V, depending on the layer, so only the mean of many is a prediction. A state's shares are as the DFT code divides it among the atoms, and another division would give other shares.", "zero_of_the_shifts": "The blank only adds HfO₂ to HfO₂, which should shift nothing, yet its vacuum step lies 0.26 ± 0.05 V from that of the stack with no layer, for an unknown cause. So the zero of these shifts is unsure by about that much, and those from the blank were mostly more negative than the measured ones.", "threshold_shift_of_all_cells_V": {"mean": -0.727, "standard_error": 0.089, "cells": 125, "mean_from_the_stack_with_no_layer": -0.458}, "r2SCAN": {"vacuum_step_hafnia_less_silica_eV": -1.746, "slab_gap_eV": 1.452, "highest_filled_state_shares": {"O": 0.94, "Si": 0.04, "Hf": 0.0, "Mo": 0.01, "Ba": 0.01}, "lowest_empty_state_shares": {"O": 0.35, "Si": 0.0, "Hf": 0.02, "Mo": 0.62, "Ba": 0.0}, "threshold_shift_V": -0.257, "largest_force_left_eV_per_angstrom": 0.092, "dopants": {"Ba": {"effective_coordination_number": 5.52, "oxygen_bond_angstrom": 2.703, "share_of_its_oxygens_on_Si": 0.64, "share_of_its_oxygens_on_Hf": 0.0}, "Mo": {"effective_coordination_number": 4.21, "oxygen_bond_angstrom": 1.809, "share_of_its_oxygens_on_Si": 0.21, "share_of_its_oxygens_on_Hf": 0.42}}, "Si_O_Si_bridges": 44, "oxygens_on_one_Si": 8, "O_O_bonds": 0}, "structure_from_the_learned_potentials": {"cell_angstrom": [10.5, 10.5, 31.0], "elements": "O O Si O Si Si Si O O O O Si O O O O O O O Si O Si O Si O Si Si O O Si O Si O O O O O Si O O Si O Si Si O O Si O O O O Si Si O O O Si O Si O O O O O O O O Si O Si Si O Hf O O Hf O Hf O O Hf O Hf O O O O O Hf Hf O O Hf O O O O Hf O O Hf O O O O O O O Hf Hf O O O O Hf O Hf O Hf Hf O O Hf Hf Hf O O Hf O O Hf O Hf O O O O Hf O Hf O O O O Mo O O O Ba O O O O O Mo O Mo Ba O O O O Mo O O Mo O O O O O Mo", "tags": "0111000110110110100101010110110110111100010001011111101100011000100111012211111112222121122112112121121111221221212222211222112122222111221121211111111111111111111111111111", "positions_angstrom": [[1.367, 3.552, 9.12], [1.894, 5.24, 11.193], [6.944, 4.775, 9.599], [4.436, 4.376, 12.581], [2.68, 0.043, 7.324], [1.785, 3.06, 7.623], [7.221, 2.867, 6.008], [4.684, 9.55, 13.26], [8.911, 9.09, 11.061], [1.906, 1.447, 7.556], [6.364, 9.124, 11.39], [5.006, 8.538, 12.023], [5.672, 4.278, 8.711], [10.286, 8.876, 14.069], [5.146, 7.038, 12.652], [3.459, 10.0, 8.67], [5.926, 2.507, 11.713], [0.466, 3.497, 6.698], [2.461, 7.602, 8.65], [3.741, 0.2, 13.939], [6.526, 1.433, 5.607], [1.219, 8.89, 13.325], [8.234, 2.994, 7.36], [7.579, 9.871, 10.653], [9.153, 5.465, 6.63], [5.693, 5.472, 12.473], [7.9, 9.221, 17.278], [6.089, 9.77, 6.841], [7.81, 0.925, 10.971], [7.481, 2.463, 11.188], [8.081, 5.749, 8.949], [10.462, 8.789, 10.841], [3.95, 1.567, 13.036], [5.876, 3.805, 6.221], [8.71, 8.197, 18.294], [0.6, 3.028, 11.652], [6.35, 5.433, 10.961], [1.773, 3.678, 10.704], [10.291, 7.312, 7.944], [7.688, 7.738, 7.419], [4.943, 3.433, 7.532], [1.727, 1.369, 16.839], [8.811, 6.591, 7.751], [9.366, 3.856, 6.478], [3.839, 0.305, 6.177], [3.878, 8.472, 10.83], [5.399, 0.698, 6.573], [3.199, 2.89, 10.904], [8.503, 3.119, 12.283], [6.619, 5.149, 13.712], [0.129, 7.18, 10.949], [0.888, 6.234, 12.021], [10.011, 3.642, 12.719], [5.242, 8.067, 8.631], [7.704, 3.386, 9.918], [8.776, 2.256, 16.891], [3.756, 8.474, 9.202], [8.5, 3.417, 5.089], [6.584, 8.789, 8.008], [10.021, 3.154, 14.249], [2.318, 9.883, 14.002], [1.533, 9.385, 7.028], [3.312, 3.668, 7.321], [7.314, 9.8, 9.057], [4.104, 0.696, 15.464], [0.505, 9.265, 9.421], [5.182, 1.82, 7.764], [9.37, 10.084, 14.697], [7.97, 0.11, 18.227], [4.342, 2.831, 12.069], [1.046, 8.33, 8.207], [0.932, 9.552, 11.874], [8.455, 9.627, 24.377], [4.957, 0.562, 25.904], [6.65, 9.476, 20.317], [1.348, 0.024, 20.324], [1.505, 4.049, 22.248], [4.958, 5.442, 20.569], [8.4, 9.312, 22.265], [4.951, 9.358, 22.192], [10.22, 2.731, 21.71], [10.202, 5.495, 24.095], [1.45, 4.376, 24.381], [3.205, 0.239, 24.092], [3.203, 5.486, 24.086], [3.25, 6.578, 20.307], [10.205, 0.244, 24.084], [10.123, 1.323, 20.174], [1.599, 5.329, 20.518], [6.705, 6.962, 25.477], [1.453, 0.561, 25.905], [4.941, 4.062, 22.296], [4.835, 10.476, 20.285], [1.45, 3.003, 25.855], [10.248, 4.308, 20.439], [8.123, 4.812, 16.06], [4.95, 3.004, 25.859], [8.274, 5.223, 20.378], [3.202, 2.96, 23.899], [5.204, 0.576, 18.256], [6.69, 2.727, 21.804], [8.452, 5.814, 25.911], [0.34, 3.849, 16.65], [8.415, 1.538, 22.052], [1.433, 9.368, 22.171], [6.977, 1.6, 19.98], [10.203, 8.217, 23.898], [6.704, 8.216, 23.894], [6.713, 7.981, 21.729], [10.204, 6.965, 25.483], [4.954, 5.813, 25.9], [3.278, 4.014, 20.309], [10.205, 2.968, 23.897], [6.67, 6.59, 20.184], [3.205, 6.959, 25.474], [3.204, 8.212, 23.89], [10.205, 1.711, 25.479], [6.706, 0.243, 24.087], [6.705, 1.709, 25.482], [3.211, 2.777, 21.836], [8.392, 4.055, 22.173], [8.455, 0.561, 25.905], [1.454, 9.626, 24.376], [3.204, 1.709, 25.483], [10.294, 7.933, 21.831], [8.141, 0.252, 13.998], [8.453, 8.256, 25.85], [3.222, 7.947, 21.813], [4.953, 8.254, 25.848], [8.456, 3.003, 25.853], [4.953, 4.371, 24.38], [6.705, 5.49, 24.089], [8.454, 4.378, 24.383], [2.912, 0.954, 19.231], [4.859, 5.321, 18.415], [8.638, 6.783, 21.676], [1.456, 8.255, 25.849], [4.955, 9.625, 24.376], [4.856, 1.556, 21.528], [8.453, 0.096, 20.621], [1.456, 5.814, 25.906], [8.236, 3.467, 18.804], [6.699, 2.964, 23.902], [1.86, 5.074, 18.437], [3.56, 0.655, 17.368], [3.188, 9.319, 20.328], [3.648, 2.9, 17.399], [2.096, 2.702, 14.572], [5.769, 6.639, 15.699], [10.269, 5.258, 12.702], [1.44, 6.754, 22.084], [0.431, 7.012, 19.835], [3.458, 5.349, 16.055], [1.598, 1.564, 21.685], [0.804, 2.26, 15.538], [9.177, 5.615, 18.434], [3.396, 4.618, 17.619], [7.186, 2.562, 14.535], [5.005, 6.836, 22.084], [6.189, 2.587, 17.077], [9.034, 9.485, 16.169], [3.23, 9.521, 17.278], [9.187, 4.252, 17.278], [0.059, 0.726, 14.929], [6.552, 4.118, 20.404], [7.35, 1.912, 18.116], [1.609, 7.296, 13.066], [10.058, 9.327, 20.383], [0.952, 9.545, 18.378], [6.515, 8.701, 16.815], [0.587, 7.231, 16.96], [0.057, 8.026, 18.34]]}, "structure_after_r2SCAN": {"cell_angstrom": [10.5, 10.5, 31.0], "elements": "O O Si O Si Si Si O O O O Si O O O O O O O Si O Si O Si O Si Si O O Si O Si O O O O O Si O O Si O Si Si O O Si O O O O Si Si O O O Si O Si O O O O O O O O Si O Si Si O Hf O O Hf O Hf O O Hf O Hf O O O O O Hf Hf O O Hf O O O O Hf O O Hf O O O O O O O Hf Hf O O O O Hf O Hf O Hf Hf O O Hf Hf Hf O O Hf O O Hf O Hf O O O O Hf O Hf O O O O Mo O O O Ba O O O O O Mo O Mo Ba O O O O Mo O O Mo O O O O O Mo", "tags": "0111000110110110100101010110110110111100010001011111101100011000100111012211111112222121122112112121121111221221212222211222112122222111221121211111111111111111111111111111", "positions_angstrom": [[1.367, 3.552, 9.12], [1.926, 5.16, 11.22], [6.972, 4.728, 9.589], [4.468, 4.264, 12.563], [2.68, 0.043, 7.324], [1.785, 3.06, 7.623], [7.221, 2.867, 6.008], [4.727, 9.432, 13.29], [8.918, 8.993, 11.028], [1.906, 1.447, 7.556], [6.387, 9.054, 11.39], [5.027, 8.459, 12.016], [5.672, 4.278, 8.711], [10.335, 8.779, 14.116], [5.151, 6.942, 12.611], [3.459, 10.0, 8.67], [5.935, 2.409, 11.649], [0.466, 3.497, 6.698], [2.461, 7.602, 8.65], [3.784, 0.102, 13.945], [6.526, 1.433, 5.607], [1.244, 8.803, 13.331], [8.234, 2.994, 7.36], [7.598, 9.809, 10.652], [9.153, 5.465, 6.63], [5.712, 5.376, 12.464], [8.001, 9.091, 17.289], [6.089, 9.77, 6.841], [7.856, 0.854, 11.007], [7.501, 2.398, 11.166], [8.081, 5.749, 8.949], [10.479, 8.727, 10.832], [4.0, 1.452, 13.013], [5.876, 3.805, 6.221], [8.743, 8.052, 18.335], [0.595, 2.959, 11.637], [6.4, 5.344, 10.975], [1.779, 3.611, 10.705], [10.291, 7.312, 7.944], [7.688, 7.738, 7.419], [4.943, 3.433, 7.532], [1.77, 1.317, 16.82], [8.811, 6.591, 7.751], [9.366, 3.856, 6.478], [3.839, 0.305, 6.177], [3.886, 8.456, 10.832], [5.399, 0.698, 6.573], [3.19, 2.796, 10.9], [8.498, 3.067, 12.28], [6.62, 5.066, 13.722], [0.182, 7.118, 10.924], [0.907, 6.163, 12.014], [10.012, 3.578, 12.705], [5.242, 8.067, 8.631], [7.722, 3.325, 9.893], [8.798, 2.127, 16.904], [3.756, 8.474, 9.202], [8.5, 3.417, 5.089], [6.584, 8.789, 8.008], [10.044, 3.083, 14.237], [2.36, 9.79, 13.987], [1.533, 9.385, 7.028], [3.312, 3.668, 7.321], [7.314, 9.8, 9.057], [4.139, 0.609, 15.468], [0.505, 9.265, 9.421], [5.182, 1.82, 7.764], [9.448, 9.99, 14.77], [8.019, -0.025, 18.253], [4.361, 2.724, 12.041], [1.046, 8.33, 8.207], [0.919, 9.479, 11.896], [8.504, 9.42, 24.441], [5.006, 0.356, 25.969], [6.704, 9.328, 20.373], [1.398, -0.136, 20.365], [1.556, 3.869, 22.311], [5.01, 5.284, 20.638], [8.452, 9.13, 22.324], [5.008, 9.178, 22.247], [10.269, 2.562, 21.77], [10.251, 5.288, 24.16], [1.499, 4.169, 24.445], [3.254, 0.032, 24.157], [3.252, 5.28, 24.151], [3.3, 6.429, 20.376], [10.254, 0.037, 24.149], [10.162, 1.161, 20.241], [1.65, 5.166, 20.573], [6.754, 6.756, 25.542], [1.502, 0.354, 25.97], [4.995, 3.878, 22.358], [4.894, 10.323, 20.302], [1.499, 2.796, 25.92], [10.304, 4.144, 20.512], [8.102, 4.651, 16.135], [4.999, 2.798, 25.924], [8.332, 5.063, 20.444], [3.251, 2.754, 23.963], [5.2, 0.393, 18.29], [6.727, 2.563, 21.859], [8.501, 5.608, 25.976], [0.362, 3.741, 16.644], [8.448, 1.36, 22.111], [1.484, 9.188, 22.226], [6.997, 1.443, 20.018], [10.252, 8.011, 23.963], [6.753, 8.009, 23.959], [6.754, 7.817, 21.791], [10.253, 6.758, 25.548], [5.003, 5.606, 25.965], [3.331, 3.863, 20.378], [10.254, 2.761, 23.962], [6.718, 6.44, 20.26], [3.254, 6.753, 25.538], [3.253, 8.006, 23.954], [10.254, 1.504, 25.543], [6.755, 0.037, 24.152], [6.754, 1.502, 25.547], [3.257, 2.611, 21.897], [8.444, 3.87, 22.23], [8.504, 0.355, 25.969], [1.503, 9.42, 24.441], [3.253, 1.503, 25.548], [10.349, 7.758, 21.889], [8.169, 0.122, 14.126], [8.502, 8.05, 25.915], [3.273, 7.79, 21.87], [5.002, 8.048, 25.913], [8.505, 2.796, 25.917], [5.002, 4.165, 24.444], [6.754, 5.284, 24.153], [8.503, 4.172, 24.447], [2.896, 0.81, 19.231], [4.9, 5.208, 18.486], [8.697, 6.603, 21.742], [1.505, 8.048, 25.914], [5.004, 9.419, 24.441], [4.891, 1.39, 21.55], [8.507, -0.074, 20.695], [1.505, 5.607, 25.971], [8.329, 3.259, 18.885], [6.748, 2.758, 23.966], [1.909, 4.925, 18.496], [3.561, 0.55, 17.386], [3.25, 9.181, 20.386], [3.72, 2.774, 17.466], [2.151, 2.612, 14.534], [5.772, 6.589, 15.64], [10.268, 5.194, 12.676], [1.486, 6.578, 22.143], [0.461, 6.845, 19.885], [3.513, 5.227, 16.114], [1.654, 1.394, 21.722], [0.854, 2.195, 15.5], [9.174, 5.432, 18.483], [3.454, 4.494, 17.679], [7.187, 2.451, 14.561], [5.052, 6.663, 22.158], [6.243, 2.454, 17.158], [9.213, 9.407, 16.274], [3.203, 9.426, 17.227], [9.205, 4.078, 17.312], [0.129, 0.652, 14.903], [6.611, 3.961, 20.464], [7.402, 1.755, 18.179], [1.633, 7.212, 13.062], [10.102, 9.159, 20.437], [1.011, 9.377, 18.441], [6.63, 8.618, 16.746], [0.622, 7.068, 17.021], [0.094, 7.872, 18.393]]}, "run_times": ["melt and quench of 2 cells with the learned potential PET-MAD, 64 runs (172 atoms): 2,215 to 5,011 s each on 4 vCPUs (AMD EPYC, Intel Xeon).", "r²SCAN relaxation, 128 runs (172 atoms): 112 to 2,247 s each on 16 vCPUs (AMD EPYC, Intel Xeon).", "HSE06 single point, 4 runs (172 atoms): 556 to 752 s each on 16 vCPUs (AMD EPYC, Intel Xeon)."]}